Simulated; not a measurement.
{"formula": "La5YCo3", "space_group": "C2/m", "property": "orbital make-up of the electronic states", "method": {"name": "r²SCAN, with Löwdin's projections of the states", "program": "our DFT code", "known_error": "In our tests on 61 crystals, our DFT code and VASP agreed within 0.05 eV on a centre and 1 point on a share nine times in ten, but another choice of orbitals often changes a share by 10 to 60% of itself, and typically moves a centre by 0.1 eV, or by 0.3 for an early metal's d and 0.7 for a metal's p."}, "notes": ["Our DFT code projects the states on free atoms' orbitals, made orthogonal by Löwdin's method, and our own script averages over energy, so counts and shares are approximate.", "A shell's centre is the mean energy of the middle 80% of its filled states, over all its element's atoms, and its marks are the means around their 10% and 90% points. Its count includes its share of the bonds, so a formally empty shell has one too.", "Energies are from the Fermi level, and states are counted down to −12 eV, or −17 for La 5d and Y 4d. A shell may have gaps between its marks, so its centre is a mean and needn't be a level. Weight in a distant band can pull a mark far out, and the centre too.", "Densities of states are of both spins, and are converged to about 5%, except beside narrow peaks and in dips. Those at the Fermi level are averaged over about 0.1 eV, so beside a steep edge they take in its tail.", "The rest of the states lies in shells that aren't named, such as most elements' outer s, or in no orbital, as between the atoms. Most metals' empty p shells aren't projected on, so their neighbours' counts and shares take in part of that weight.", "The d shells of La and Y are wide enough to take in part of the neighbours' states, so their weight in the filled states and at the Fermi level can be too high.", "The f shell of La is empty in the free atom, so its count is mixed in from other states, and its weight in the filled states and at the Fermi level depends much on the projection.", "The remaining notes are on the crystal's structure and ground state.", "r²SCAN puts the magnetic metals Cr, Fe and Co too low in energy beside many of their compounds, so one that has been made can seem unstable, most of all where that element is among its competing phases."], "structure": {"cell": {"a": 12.416, "b": 9.364, "c": 10.178, "beta": 115.5}, "sites": [["La", "4g", 0, 0.3099, 0], ["La", "4i", 0.1056, 0, 0.287], ["La", "4i", 0.4392, 0, 0.6246], ["La", "8j", 0.1657, 0.1863, 0.6724], ["Y", "4i", 0.233, 0, 0.039], ["Co", "2a", 0, 0, 0], ["Co", "2c", 0, 0, 0.5], ["Co", "4i", 0.3321, 0, 0.8364], ["Co", "4i", 0.3361, 0, 0.3352]], "relaxed_in": "r²SCAN", "starting_structure": "a calculated one from the Alexandria database"}, "values": {"filled_shells": {"La 5d": {"electrons_per_atom": 2.3, "centre_eV": -1.62, "lower_mark_eV": -2.7, "upper_mark_eV": -0.3}, "La 4f": {"electrons_per_atom": 0.2, "centre_eV": -1.42, "lower_mark_eV": -2.2, "upper_mark_eV": -0.3}, "Y 4d": {"electrons_per_atom": 1.8, "centre_eV": -1.51, "lower_mark_eV": -2.7, "upper_mark_eV": -0.3}, "Co 3d": {"electrons_per_atom": 8.0, "centre_eV": -1.66, "lower_mark_eV": -2.2, "upper_mark_eV": -1.1}}, "states_at_the_fermi_level_per_eV_per_atom": 0.72, "mean_states_per_eV_per_atom_in_ranges_from_the_fermi_level": {"−1.5 to 0 eV": 1.28, "−0.3 to 0 eV": 0.74, "0 to 0.3 eV": 0.8, "0 to 1.5 eV": 1.31}, "shares_at_the_fermi_level_percent": {"La 5d": 56, "Co 3d": 12, "Y 4d": 9, "La 4f": 5, "the rest": 17}, "states_at_the_fermi_level_per_eV_per_atom_of_its_element": {"La 5d": 0.72, "La 4f": 0.069, "Y 4d": 0.6, "Co 3d": 0.26}}, "ground_state": {"method": "r²SCAN", "program": "our DFT code", "energy_above_hull_meV_per_atom": 101, "magnetic_order": "none"}, "notes_on_the_results": {"notes": ["Within 1.5 eV of the Fermi level the density of states, per eV and atom and averaged over about 0.1 eV, is highest (3.70) at the lower end of that range. Within 1.5 eV of the Fermi level it is lowest (0.45) at −0.55 eV."]}, "run_times": {"this_property": ["Our DFT code, r²SCAN single point with density of states (18 atoms, 100 k-points, 567-point k-mesh for the density of states): 2.1 min on 16 vCPUs (AMD EPYC)."]}}